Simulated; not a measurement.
{"formula": "PdTe2", "space_group": "P-3m1", "property": "dilute substitutional solute", "of": {"solute": "Ca"}, "method": {"name": "r²SCAN+rVV10 supercell, relaxed in a fixed cell and corrected for its strain", "program": "dft", "known_error": "In pure non-magnetic metals, plain r²SCAN missed 22 measured heats of solution by 0.13 eV on average and up to 0.5, 32 changes of volume by 0.6 Å³ and up to 3.8, with transition metals' the worst, and 18 bindings with a vacancy by 0.07 eV and up to 0.2, and all three heats at saturation were 0.3 to 0.7 eV too high; no compound was checked."}, "notes": ["One atom of Ca took the place of one of Te or Pd in a supercell of 54 atoms that repeats every 12.2 Å, and the atoms were relaxed in the fixed cell. Each of two unlike sites was calculated.", "The values leave out spin–orbit coupling."], "values": {"replaces": "Te", "heat_of_solution_from_its_element_eV": -2.11, "chemical_potential_of_the_replaced_atom_for_that_heat_from_its_element_eV": -0.3, "heat_of_solution_at_saturation_eV": 1.45, "change_of_volume_Å3_per_solute_atom": 3.8}, "structure": {"cell": {"a": 4.052, "c": 5.161}, "sites": [["Pd", "1a", 0, 0, 0], ["Te", "2d", "1/3", "2/3", 0.2658]], "relaxed_in": "r²SCAN+rVV10", "starting_structure": "a measured one from the Crystallography Open Database"}, "ground_state": {"method": "r²SCAN+rVV10", "program": "dft", "energy_above_hull_meV_per_atom": 0, "magnetic_order": "none"}, "notes_on_the_results": {"notes": ["Its heat of solution on Te is −2.11 eV, counted from fcc Ca (space group Fm-3m), so dissolving it gives off heat. That is for the growth of the host that favours the solute most, with a chemical potential, counted from the element at 0 K, of −0.30 eV for Te, in equilibrium with solid Pd₃Te₂ from OQMD. The heat would be −1.91 eV on Pd, in the growth that favours each. So those differences needn't be site preferences. The Ca prefers the site of Te to that of Pd by 0.79 eV where the host is grown poorest in Te, and the site of Pd to that of Te by 0.10 eV where it is poorest in Pd. At saturation the heat on Te is 1.45 eV, with chemical potentials, counted from the elements at 0 K, of −3.55 eV for Ca and −0.30 eV for Te, in equilibrium with solid CaTe from the Materials Project and solid Pd₃Te₂ from OQMD. That heat depends on how stable solid Pd₃Te₂ really is, for which only a predicted structure was used. The higher the heat at saturation, the less dissolves.", "With the Ca on Te, relaxing moves the nearest atoms: 3 Pd by 0.10 Å outwards. The Ca ends 0.14 Å off the site, and as nearest neighbours has 3 Pd at 2.88 Å and 3 Te at 3.22 Å. By the cell's stress and the host's bulk modulus, each atom of Ca would swell the crystal by 3.8 Å³, or 16% of a mean atom's volume. This state has no moments, and no run started with one on the solute.", "On Pd the Ca would change the volume by +15.3 Å³, and has 6 Te at 2.98 Å.", "No site between the atoms was calculated. Each cell was relaxed again after the Ca had been pushed 0.3 Å off its place, so that no symmetry could hold it. That gained no more than 0.02 eV. A lower form may still have been missed. Zero-point motion and the entropy of vibrations are left out."]}, "run_times": {"this_property": ["Choice of a supercell: 3 s on 16 vCPUs (AMD EPYC).", "r²SCAN+rVV10 single point (3 atoms, 2,250 k-points): 11 s on 4 vCPUs (AMD EPYC).", "r²SCAN+rVV10 single point, 2 runs (3 atoms, 2,250 k-points): 13 to 15 s each on 4 vCPUs (AMD EPYC).", "r²SCAN+rVV10 single point, 4 runs (54 atoms): from 33 s (16 k-points, spin-polarised) to 2.0 min (5×5×5 k-mesh) on 16 vCPUs (AMD EPYC), summing to 4.8 min.", "r²SCAN+rVV10 relaxation in a fixed cell, 6 runs (54 atoms, 16 k-points): from 22 s (4 steps) to 1.8 min (6 steps) on 16 vCPUs (AMD EPYC), summing to 6.1 min.", "Together these used 3.0 vCPU-hours.", "Its runs, timed or not, include those on the perfect crystal, but not any shared ones behind its elements' energies and its competing phases."]}}